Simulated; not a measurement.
{"formula": "Tm2CdS4", "space_group": "Fd-3m", "property": "relaxed structure and ground state", "method": {"name": "r²SCANh", "program": "our DFT code", "in_general": "The crystal is relaxed with density functional theory in our DFT code, a plane-wave PAW code, using r²SCANh, a hybrid of r²SCAN with a tenth of exact exchange, with spin. DFT starts from a learned potential's guess (PET-MAD or PET-OMat) where that lies near the starting structure, and from the starting structure too where the guess goes far. A few collinear magnetic orders are tried wherever a moment survives, and the relaxation keeps the starting symmetry unless such an order lowers it. All this is at 0 K, for perfectly ordered crystals, without zero-point energy, spin–orbit coupling, a Hubbard U or long-range dispersion forces. Here r²SCAN relaxes each crystal first and searches its magnetic orders. r²SCANh then relaxes it again on a coarser k-mesh, and its energy is corrected to the usual mesh by the change that r²SCAN shows between the two. That leaves an error of about 2 meV per atom in an insulator, and up to 20 in a metal. Where both functionals give a crystal no moments and a gap of over 0.15 eV, and r²SCAN shows that the coarser mesh displaces its structure, that is corrected in the same way.", "caveats": ["Tm's empty 4f level may really lie below the conduction band, and narrow the gap.", "Holding 4f in the core can leave false steps in formation energy against La and Lu, which keep it in the valence. We haven't measured them in r²SCANh. A frozen 4f shell overstates the lanthanides' contraction. In our r²SCAN tests against measured cells, insulators' volumes were typically 2% too large with Pr or Nd and 1 to 2% too small with Dy to Tm, against 0.5% too large with Y, La or Lu.", "Our PAW files hold the 4f electrons of Tm in the core, as those of a trivalent ion, so its 4f moments and levels are left out unless a method treats that shell by name."]}, "notes": ["Tm is calculated as trivalent, with its 4f electrons held in the core, so their moment and levels are left out. Its PAW file is pslibrary's, regenerated by Quantum ESPRESSO 7.5's atomic code with an added f projector that was set by agreement with VASP."], "structure": {"origin_choice": 2, "cell": {"a": 11.102}, "sites": [["Tm", "16c", 0, 0, 0], ["Cd", "8b", 0.375, 0.375, 0.375], ["S", "32e", 0.2422, 0.2422, 0.2422]], "relaxed_in": "r²SCANh", "starting_structure": "a calculated one from the Materials Project", "before_relaxation": {"space_group": "Fd-3m", "origin_choice": 2, "cell": {"a": 11.115}, "sites": [["Tm", "16c", 0, 0, 0], ["Cd", "8b", 0.375, 0.375, 0.375], ["S", "32e", 0.242, 0.242, 0.242]]}}, "values": {"volume_Å3_per_atom": 24.43, "density_g_per_cm3": 5.62, "formation_energy_eV_per_atom": -2.005, "band_gap_eV": 2.2, "least_direct_gap_eV": 2.2, "magnetic_order_without_4f_moments": "none"}, "notes_on_the_results": {"notes": ["Relaxed Tm₂CdS₄: space group Fd-3m, 14 atoms in the primitive cell, 24.43 Å³ per atom, 5.62 g/cm³", "Neighbours: Tm has 6 S at 2.69 Å [TmS₆ octahedron, angles 86 to 94°]. Cd has 4 S at 2.55 Å [CdS₄ tetrahedron]. S has 1 Cd at 2.55 Å and 3 Tm at 2.69 Å. The shortest Tm–Tm distance is 3.93 Å.", "Formation energy: −2.005 eV per atom, from hcp Tm (space group P6_3/mmc, with weak ferromagnetic 5d moments in r²SCANh), hcp Cd (space group P6_3/mmc) and orthorhombic S₈ (space group Fddd).", "Holding 4f in the core can leave false steps in formation energy against La and Lu, which keep it in the valence. We haven't measured them in r²SCANh. A frozen 4f shell overstates the lanthanides' contraction. In our r²SCAN tests against measured cells, insulators' volumes were typically 2% too large with Pr or Nd and 1 to 2% too small with Dy to Tm, against 0.5% too large with Y, La or Lu. Tm's empty 4f level may really lie below the conduction band, and narrow the gap.", "Magnetism: no moments. Tm's 4f moment is left out, since its 4f electrons are held in the core.", "r²SCAN had relaxed the crystal to 24.51 Å³ per atom.", "Band gap (r²SCANh): 2.20 eV, direct, at Γ. On this structure r²SCAN's gap is 1.61 eV, and direct."]}, "run_times": {"this_calculation": ["The learned potential PET-OMat, first guess at the structure, which DFT may not use (14 atoms): 7 s on 4 vCPUs (AMD EPYC).", "Our DFT code, r²SCAN single point, 4 runs (14 atoms): from 6 s (16 k-points) to 10 s (3×3×3 k-mesh, spin-polarised) on 4 vCPUs (AMD EPYC), summing to 31 s.", "Our DFT code, r²SCAN relaxation (14 atoms, 3×3×3 k-mesh, 5 steps): 10 s on 4 vCPUs (AMD EPYC).", "Our DFT code, r²SCANh relaxation (14 atoms, 16 k-points, 4 steps): 67 s on 16 vCPUs (AMD EPYC).", "Our DFT code, r²SCAN single point with band energies, 2 runs (14 atoms, 3×3×3 k-mesh): 6 s (bands at 2 k-points) and 10 s (bands at 20 k-points) on 4 vCPUs (AMD EPYC).", "Our DFT code, r²SCANh single point (14 atoms, 3×3×3 k-mesh): 36 s on 16 vCPUs (Intel Xeon).", "Together these used 32 vCPU-minutes."]}}